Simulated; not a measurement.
{"step": "H2O* + O* → 2 OH*", "covered_by": "O*, 10 in the cell, or 9.1 a nm²", "face": "Ir(211)", "about": "Part of a network of reactions for the thermal atomic layer deposition of Ir on itself. The slab was cut from the crystal at rev-vdW-DF2's lattice (a = 3.859 Å), and is 8.5 Å thick, with its lowest 50% of atoms held. It has (111) terraces three atoms wide, between (100) steps. In rev-vdW-DF2's tests of this slab with Cl, CO and an adatom, a finer k-mesh than the energies' moved an energy of adsorption by up to 0.008 eV (0.4%), a wider cell (where the site was the same) by 0.009 eV (0.5%), and more held layers by 0.02 eV (1.2%), where the percentages are of those energies' mean size.", "method": "Plane-wave PAW DFT in our DFT code. rev-vdW-DF2 made the structures and vibrations, from starts that learned potentials proposed, and r²SCAN+rVV10, optB88-vdW and RPBE are single points on those structures. optB88-vdW is close kin to rev-vdW-DF2, so their agreement shows little. RPBE has no dispersion, so it binds large fragments too weakly, to the slab and to each other. A star marks what is adsorbed. Energies are electronic, with no zero-point energy unless they say so. PET-MAD ran with D3 dispersion. The slab is Ir72, with its lowest 36 atoms held, in a cell of 1.09 nm² by 22.5 Å, with a dipole correction. Its k-mesh is 2×2 shifted for structures and 3×3 shifted for energies, which are extrapolated from a Gaussian smearing of 0.2 eV. Each energy had a search for lower electronic states. rev-vdW-DF2's also tested for a magnet, and the other methods have spin only where it found one. In a bond or a structure the slab's atoms are marked (s) and the layer's (l), and z is from the slab's highest atom under the layer alone. Atoms count as bonded within 1.22 times the sum of their covalent radii plus 0.1 Å, and hollows of different stacking aren't told apart. Wavenumbers are with the slab held still, so by the reduced mass the stretch of a bond to one of its atoms is too low, by up to about half where that atom is much the lighter. The layer is held still too, so the stretch of a heavy atom's bond to one of its light atoms can be several times too low. The layer's copies are spectators, and whatever the equation names is added to them. Every structure has that same count, which stay whole on the slab but are arranged anew, and its energy is taken against the layer alone, as its own search arranged it, which needn't be the lowest way. What is added can squeeze the spectators into the rest of a small cell, which can cost more than on a wide face at this coverage. Only a metal atom that is added, bare or in a complex, may bond to spectators, and not if one of its ligands is their like. Any other bond to one counts as another species, and so as another step. Whether such a layer would form, or last at a process's temperature, isn't tested here. Each reactant and product is at its lowest found, in a cell of its own with the whole layer.", "the_layer_alone_in_rev-vdW-DF2": {"copies_by_their_bonds": {"O to 2 Ir": 6, "O to 3 Ir": 4}}, "search": "The learned potential PET-MAD began 18 scans and 40 guesses with the bonds half made, tried tops in 64 further arrangements of the spectators, and refined the lowest. DFT tried 3 of its lowest paths, and a lower one may exist. Moves between sites, of the spectators too, are taken to be faster than the step.", "known_errors": ["Against 15 barriers of small molecules on Ru, Rh, Ir and NiAl, derived from measurements (three are those of functionals that match molecular beams, one of them RPBE), the mean absolute error was 0.41 eV (46% of the mean size) in rev-vdW-DF2, 0.50 (55%) in r²SCAN+rVV10, 0.35 (39%) in optB88-vdW and 0.16 (18%) in RPBE. On average rev-vdW-DF2 put the 7 from the gas 0.56 eV (77%) too low, the 5 splittings on the surface 0.29 eV (31%) too low and the 3 recombinations 0.28 eV (22%) too high. In rev-vdW-DF2, 29 differences between them of over 0.2 eV (0.87 on average) were 58% off, and 86% had the right sign. So rev-vdW-DF2 missed our pass mark (0.2 eV and 25%, with differences under 50% off and 85% right in sign). RPBE met it. Trends between faces are barely tested. No measured case had a halogen, a precursor or a large ligand, or was on Mo or a silicide.", "That check is of clean faces. Among spectators only two values were checked, water's binding among O on Ru and CO's barrier to burning among O on Rh (with 0.44 of a layer, against the measured 0.5), and the mean absolute error was 0.18 eV (20% of the mean size) in rev-vdW-DF2, 0.33 (37%) in r²SCAN+rVV10, 0.18 (21%) in optB88-vdW and 0.27 (30%) in RPBE. These are too few for a pass.", "A lower arrangement may exist. A fragment that is no step's reactant has seldom had such a start.", "Of 161 random states and tops on covered faces, a search twice as long from another seed found one lower by over 0.1 eV for 29 (18%), by 1.12 eV at most, and only a higher one for 25. It found one for 1 of the 2 that had none.", "In 14 random cases with no spin in the narrower cells, VASP's r²SCAN+rVV10 gave the saddles' heights over their two ends within 0.008 eV of this program's on average (1.0% of their mean size), and 0.04 eV at worst."], "outcome": "The top is a saddle that was converged on DFT's forces, with a negative curvature along its mode. DFT relaxations from its two sides gave the structures before and after it. Those could stop at 0.05 eV/Å, so either may be a shelf and no true minimum.", "top_above_the_reactants_eV": {"covered": {"rev-vdW-DF2": 0.27, "r²SCAN+rVV10": 0.23, "optB88-vdW": 0.33, "RPBE": 0.47, "range": "0.24 eV, 74% of their mean size (0.10 eV without RPBE)"}, "clean": {"rev-vdW-DF2": 0.33, "r²SCAN+rVV10": 0.4, "optB88-vdW": 0.33, "RPBE": 0.28}}, "top_above_the_products_eV": {"covered": {"rev-vdW-DF2": 0.2, "r²SCAN+rVV10": 0.24, "optB88-vdW": 0.29, "RPBE": 0.49, "range": "0.29 eV, 95% of their mean size (0.09 eV without RPBE)"}, "clean": {"rev-vdW-DF2": 0.77, "r²SCAN+rVV10": 0.92, "optB88-vdW": 0.79, "RPBE": 0.66}}, "reaction_energy_eV": {"covered": {"rev-vdW-DF2": 0.07, "r²SCAN+rVV10": -0.01, "optB88-vdW": 0.05, "RPBE": -0.02, "range": "0.09 eV, of values near zero (0.08 eV without RPBE)", "signs": "too near zero to tell"}, "clean": {"rev-vdW-DF2": -0.44, "r²SCAN+rVV10": -0.52, "optB88-vdW": -0.45, "RPBE": -0.38}}, "rise_of_the_top_from_the_clean_face_eV": {"rev-vdW-DF2": 1.12, "r²SCAN+rVV10": 0.82, "optB88-vdW": 1.14, "RPBE": 1.81, "range": "0.99 eV, 81% of their mean size (0.32 eV without RPBE)", "signs": "agree"}, "rates": {"about": "By transition-state theory, at kT/h over the highest in free energy of the top and the two sides, with no tunnelling, diffusion or count of equivalent paths. Where two fragments meet, a constant is per site, and is to be multiplied by both coverages. The adsorbate's atoms vibrate harmonically on a rigid slab, with imaginary modes and those under 50 cm⁻¹ raised to that, which understates the entropy of what is loosely bound. They leave out the layer's own vibrations and the entropy of its arrangements.", "°C": [200, 300, 400], "forward": {"rev-vdW-DF2_zero_point_change_to_the_top_eV": -0.12, "rev-vdW-DF2_prefactor_over_the_top_at_300_°C_per_s": "3.1e+12", "log10_rate_constant_per_s": {"rev-vdW-DF2": [10.9, 11.2, 11.4], "r²SCAN+rVV10": [11.2, 11.5, 11.7], "optB88-vdW": [10.2, 10.6, 10.9], "RPBE": [8.7, 9.4, 9.9], "range": [2.5, 2.1, 1.8], "range_without_RPBE": [1.0, 0.9, 0.8]}}, "backward": {"rev-vdW-DF2_zero_point_change_to_the_top_eV": -0.15, "rev-vdW-DF2_prefactor_over_the_top_at_300_°C_per_s": "7.2e+12", "log10_rate_constant_per_s": {"rev-vdW-DF2": [12.2, 12.4, 12.5], "r²SCAN+rVV10": [11.8, 12.0, 12.2], "optB88-vdW": [11.3, 11.6, 11.8], "RPBE": [9.2, 9.9, 10.4], "range": [3.0, 2.5, 2.1], "range_without_RPBE": [0.9, 0.8, 0.7]}}}, "in_rev-vdW-DF2": {"apart": {"H2O*": "O to 1 Ir", "O*": "O to 2 Ir", "OH*": "O to 2 Ir"}, "along_the_path": {"before": {"eV_against_the_top_on_the_structures_mesh": -0.09, "parting_O1–H2_Å": 1.02, "forming_H2–O4_Å": 1.67, "bonded": "O to 1 Ir; O to 2 Ir"}, "top": {"eV_against_the_top_on_the_structures_mesh": 0.0, "parting_O1–H2_Å": 1.23, "forming_H2–O4_Å": 1.23, "bonded": "O to 1 Ir; O to 2 Ir"}, "after": {"eV_against_the_top_on_the_structures_mesh": -0.09, "parting_O1–H2_Å": 1.67, "forming_H2–O4_Å": 1.02, "bonded": "O to 1 Ir; O to 2 Ir"}}, "at_the_top": {"bonds_to_the_slab_Å": {"O1–Ir(s)": [2.1], "O4–Ir(s)": [2.01, 2.04]}, "own_bonds_Å": {"O1–H2": 1.23, "O1–H3": 0.98, "H2–O4": 1.23}, "bader_charge_e": -0.71, "bader_charges_e": {"O1": -1.04, "H2": 0.61, "H3": 0.57, "O4": -0.85}, "work_function_eV": {"the_layer_alone": 6.91, "with_it": 6.56}, "wavenumbers_cm-1": "917i 158 200 342 371 435 523 649 899 1229 1492 3629", "to_the_nearest_spectators_Å": ["O4–O(l) 2.74", "O4–O(l) 2.76", "H3–O(l) 2.95"], "structure_Å": "O1 0.00 0.00 1.04; H2 -0.81 -0.92 1.11; H3 -0.20 0.69 1.70; O4 -1.61 -1.85 1.20; Ir(s) 0.49 0.81 -0.83; Ir(s) -3.20 -1.61 0.00; Ir(s) -1.22 -3.42 -0.05; O(l) -3.94 -0.42 1.27; O(l) 0.19 -3.95 1.14; O(l) 1.99 2.65 1.40"}}, "run_times": ["a search for a fragment's layers with the learned potential PET-MAD (94 atoms): 4,144 s on 16 vCPUs (AMD EPYC).", "anneals by molecular dynamics, and relaxations with a learned potential, and not DFT (82 atoms): 104 s on one shared H100.", "relaxations with a learned potential, and not DFT (82 atoms): 1 s on one shared H100.", "rev-vdW-DF2 relaxation of a slab in our DFT code, 5 runs (82 atoms): 60 to 147 s each on 16 vCPUs (AMD EPYC, Intel Xeon).", "rev-vdW-DF2 single point on a slab in our DFT code, with a search for lower electronic states, 4 runs (82 to 86 atoms): 42 to 562 s each on 16 vCPUs (AMD EPYC, Intel Xeon).", "a search for a fragment's poses with the learned potential PET-MAD (75 atoms): 208 s on 16 vCPUs (AMD EPYC).", "a search for a step's saddles with the learned potential PET-MAD, 2 runs (76 to 86 atoms): 785 to 1,330 s each on 16 vCPUs (AMD EPYC).", "a search for a fragment's poses among spectators with the learned potential PET-MAD (85 atoms): 390 s on 16 vCPUs (Intel Xeon).", "rev-vdW-DF2 search for a saddle and its ends in our DFT code, with the learned potential PET-MAD choosing the steps (86 atoms): 1,466 s on 16 vCPUs (Intel Xeon).", "r²SCAN+rVV10 single point on a slab in our DFT code, with a search for lower electronic states, 2 runs (82 to 86 atoms): 332 to 346 s each on 16 vCPUs (Intel Xeon).", "optB88-vdW single point on a slab in our DFT code, with a search for lower electronic states, 2 runs (82 to 86 atoms): 74 to 93 s each on 16 vCPUs (AMD EPYC, Intel Xeon).", "RPBE single point on a slab in our DFT code, with a search for lower electronic states, 2 runs (82 to 86 atoms): 40 to 50 s each on 16 vCPUs (AMD EPYC).", "rev-vdW-DF2 force constants of an adsorbate by finite differences in our DFT code (86 atoms): 335 s on 16 vCPUs (AMD EPYC)."]}